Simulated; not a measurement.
{"formula": "YMg3Cu8", "space_group": "R3m", "property": "orbital make-up of the electronic states", "method": {"name": "r²SCAN, with Löwdin's projections of the states", "program": "our DFT code", "known_error": "In our tests on 61 crystals, our DFT code and VASP agreed within 0.05 eV on a centre and 1 point on a share nine times in ten, but another choice of orbitals often changes a share by 10 to 60% of itself, and typically moves a centre by 0.1 eV, or by 0.3 for an early metal's d and 0.7 for a metal's p."}, "notes": ["Our DFT code projects the states on free atoms' orbitals, made orthogonal by Löwdin's method, and our own script averages over energy, so counts and shares are approximate.", "A shell's centre is the mean energy of the middle 80% of its filled states, over all its element's atoms, and its marks are the means around their 10% and 90% points. Its count includes its share of the bonds, so a formally empty shell has one too.", "Energies are from the Fermi level, and states are counted down to −12 eV, or −17 for Y 4d. A shell may have gaps between its marks, so its centre is a mean and needn't be a level. Weight in a distant band can pull a mark far out, and the centre too.", "Densities of states are of both spins, and are converged to about 5%, except beside narrow peaks and in dips. Those at the Fermi level are averaged over about 0.1 eV, so beside a steep edge they take in its tail.", "The d shell of Y is wide enough to take in part of the neighbours' states, so its weight in the filled states and at the Fermi level can be too high."], "caution": "Some of these results are doubtful; see the notes after them.", "structure": {"cell": {"a": 4.975, "c": 24.713}, "sites": [["Y", "3a", 0, 0, 0], ["Mg", "3a", 0, 0, 0.1283], ["Mg", "3a", 0, 0, 0.4968], ["Mg", "3a", 0, 0, 0.6163], ["Cu", "3a", 0, 0, 0.3107], ["Cu", "3a", 0, 0, 0.8118], ["Cu", "9b", 0.1668, 0.8332, 0.3967], ["Cu", "9b", 0.1674, 0.8326, 0.8936]], "relaxed_in": "r²SCAN", "starting_structure": "a calculated one from the Alexandria database"}, "values": {"filled_shells": {"Y 4d": {"electrons_per_atom": 2.7, "centre_eV": -2.54, "lower_mark_eV": -5.1, "upper_mark_eV": -0.2}, "Cu 3d": {"electrons_per_atom": 9.8, "centre_eV": -3.19, "lower_mark_eV": -4.3, "upper_mark_eV": -2.1}}, "states_at_the_fermi_level_per_eV_per_atom": 0.51, "mean_states_per_eV_per_atom_in_ranges_from_the_fermi_level": {"−1.5 to 0 eV": 0.38, "−0.3 to 0 eV": 0.46, "0 to 0.3 eV": 0.49, "0 to 1.5 eV": 0.34}, "shares_at_the_fermi_level_percent": {"Y 4d": 24, "Cu 3d": 17, "the rest": 59}, "states_at_the_fermi_level_per_eV_per_atom_of_its_element": {"Y 4d": 1.49, "Cu 3d": 0.13}}, "ground_state": {"method": "r²SCAN", "program": "our DFT code", "energy_above_hull_meV_per_atom": 11, "magnetic_order": "none"}, "notes_on_the_results": {"notes": ["Within 1.5 eV of the Fermi level the density of states, per eV and atom and averaged over about 0.1 eV, is highest (0.51) at the Fermi level. Within 1.5 eV of the Fermi level it is lowest (0.20) at +0.65 eV.", "The rest of the states lies in shells that aren't named, such as most elements' outer s, or in no orbital, as between the atoms. At the Fermi level it is so large that the named shells are a poor description. Most metals' empty p shells aren't projected on, so their neighbours' counts and shares take in part of that weight."]}, "run_times": {"this_property": ["Our DFT code, r²SCAN single point with density of states (12 atoms, 9×9×9 k-mesh, 16×16×16 k-mesh for the density of states): 91 s on 16 vCPUs (AMD EPYC)."]}}